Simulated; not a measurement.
{"formula": "RbSn2(PO4)3", "space_group": "R-3", "property": "band gap under pressure", "method": {"name": "r²SCAN, from cells of slightly less and more volume with the shape and atoms relaxed, at 0 K", "program": "dft", "known_error": "In our tests of r²SCAN on nine mostly stiff crystals without moments, the gap's dE/d ln V was on average 1.0 eV from the measured one and its dE/dP 7 meV per GPa, though a soft crystal's error per GPa can be many times that."}, "notes": ["The slopes leave out spin–orbit coupling, which can change them.", "The remaining notes are on the crystal's structure and ground state.", "The gap in r²SCAN is typically 20 to 30% too narrow, by our tests."], "caution": "Some of these results are doubtful; see the notes after them.", "values": {"gap_slope_with_pressure_meV_per_GPa": null, "gap_slope_with_log_volume_eV": null, "least_direct_gap_slope_with_log_volume_eV": null, "hydrostatic_bulk_modulus_GPa": 57.8}, "structure": {"cell": {"a": 8.332, "c": 24.115}, "sites": [["Rb", "3a", 0, 0, 0], ["Rb", "3b", 0, 0, 0.5], ["Sn", "6c", 0, 0, 0.1493], ["Sn", "6c", 0, 0, 0.3443], ["P", "18f", 0.0017, 0.2894, 0.2505], ["O", "18f", 0.0299, 0.8265, 0.0955], ["O", "18f", 0.0392, 0.2174, 0.1965], ["O", "18f", 0.0743, 0.8557, 0.3964], ["O", "18f", 0.0896, 0.8593, 0.7042]], "relaxed_in": "r²SCAN", "starting_structure": "a measured one from the Crystallography Open Database"}, "ground_state": {"method": "r²SCAN", "program": "dft", "energy_above_hull_meV_per_atom": 0, "band_gap_eV": 4.54, "band_gap_with_spin_orbit_eV": 4.54, "magnetic_order": "none"}, "notes_on_the_results": {"notes": ["With 2% less and more volume (steps of 0.02 in ln V), and the shape and atoms relaxed, the pressure changes by +1.19 and −1.12 GPa, which is a bulk modulus of 57.8 GPa. Each 1% of volume changes a by 0.45% and c by 0.11%.", "The r²SCAN gap changes by +121 meV when squeezed and by −163 meV when stretched. Those make no single slope. The squeezed side alone gives a dE/d ln V of −6.04 eV and the stretched side −8.17, and neither counts as a result.", "The least direct gap changes by +121 meV when squeezed and by −137 meV when stretched. Those make no single slope. The squeezed side alone gives a dE/d ln V of −6.03 eV and the stretched side −6.84, and neither counts as a result."]}, "run_times": {"this_property": ["r²SCAN relaxation in a fixed cell, 5 runs (36 atoms, 98 k-points): from 18 s (4 steps) to 44 s (6 steps) on 16 vCPUs (AMD EPYC), summing to 2.5 min.", "r²SCAN single point with band energies, 3 runs (36 atoms, 25 k-points, bands at 31 k-points): 13 to 16 s each on 16 vCPUs (AMD EPYC), summing to 43 s.", "Together these used 51 vCPU-minutes."]}}